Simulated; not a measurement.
{"series": "Wet etching by water, with 3 further water molecules: SiH₂(OH) bound to a larger piece of Si or SiGe", "what_changes": "the group that leaves", "about": "These values are gathered from the members' own records, and the series may have further members that aren't given here. A pair of members is compared in the methods that have both. The methods disagree on it if two put it in opposite orders, each by more than any stated margin, and it's otherwise too close to tell if one is within that margin. Signs are counted likewise. A percentage is null where the mean size is within the margin. Agreement between methods doesn't show that they're right.", "quantities": [{"quantity": "the free-energy barrier at 25 °C, in kJ/mol, as the largest rise from the separate reactants, their complex or an intermediate", "methods_and_checks": ["Each cluster is a free molecule, whose name gives the bond that breaks after a dash, or as atoms 1 and 2 of its SMILES, and one step's rate isn't a film's etch rate. The functionals' values are def2-TZVPD single points by PySCF 2.15.1, in SMD water unless another continuum is named, on B3LYP-D4's structures, which a learned potential proposed, and with B3LYP-D4's vibrations. Any CCSD(T) is Psi4 1.11's DLPNO, with MP2's correction to the basis limit and ωB97M-V's solvation. The separate reactants are the cluster alone, and the etchant with its waters, each at 1 mol/L but for water, which is pure. Every method's barrier is along the path whose top is the lowest found by ωB97M-V, though it may start from a minimum beside that path, and every method's highest free energy is on that same path, which needn't be the lowest by the other methods. These calculations missed their check against measurements. ωB97M-V's barriers are 13 kJ/mol (17%) off on average for molecules in water, and order 49 of 53 clearly different pairs rightly, but its differences are about as far off as the measured ones are large. Against films' etch rates it's 27 kJ/mol (30%) off for Si, Ge and their compounds, and 44 (54%) too low for metals' oxides. It orders only 24 of 35 clear pairs of films rightly, and wrongly makes nitride faster than silica in dilute HF, and Ge slower than Si in H₂O₂."], "members": [{"member": "SiH₂(OH)–SiH₃", "note": "Direct.", "ωB97M-V": 101.8, "PBE0-D3(BJ)": 101.2, "r²SCAN-D4": 98.8, "LC-ωPBE-D3(BJ)": 117.7, "CCSD(T)": 114.3, "ωB97M-V in C-PCM": 110.2}, {"member": "SiH₂(OH)–SiH₂SiH₃", "note": "Direct.", "ωB97M-V": 91.0, "PBE0-D3(BJ)": 91.4, "r²SCAN-D4": 89.2, "LC-ωPBE-D3(BJ)": 109.4, "CCSD(T)": 105.9, "ωB97M-V in C-PCM": 102.3}, {"member": "SiH₂(OH)–SiH(SiH₃)₂", "note": "Direct.", "ωB97M-V": 81.0, "PBE0-D3(BJ)": 79.3, "r²SCAN-D4": 77.1, "LC-ωPBE-D3(BJ)": 96.9, "CCSD(T)": 95.1, "ωB97M-V in C-PCM": 91.3}, {"member": "SiH₂(OH)–Si(SiH₃)₃", "note": "Direct.", "ωB97M-V": 71.5, "PBE0-D3(BJ)": 74.3, "r²SCAN-D4": 70.6, "LC-ωPBE-D3(BJ)": 86.5, "ωB97M-V in C-PCM": 84.9}, {"member": "SiH₂(OH)–Si(SiH₃)₂GeH₃", "note": "Direct.", "ωB97M-V": 77.0, "PBE0-D3(BJ)": 72.0, "r²SCAN-D4": 67.8, "LC-ωPBE-D3(BJ)": 88.9, "ωB97M-V in C-PCM": 83.0}, {"member": "SiH₂(OH)–Si(SiH₃)(GeH₃)₂", "note": "Direct. Its record lists a doubt.", "ωB97M-V": 83.2, "PBE0-D3(BJ)": 76.6, "r²SCAN-D4": 72.3, "LC-ωPBE-D3(BJ)": 94.4, "ωB97M-V in C-PCM": 89.1}, {"member": "SiH₂(OH)–Si(GeH₃)₃", "note": "Direct.", "ωB97M-V": 89.2, "PBE0-D3(BJ)": 83.0, "r²SCAN-D4": 78.8, "LC-ωPBE-D3(BJ)": 101.6, "ωB97M-V in C-PCM": 93.6}, {"member": "SiH₂(OH)–Ge(SiH₃)₃", "note": "Associative. Its record lists a doubt.", "ωB97M-V": 55.1, "PBE0-D3(BJ)": 55.3, "r²SCAN-D4": 49.6, "LC-ωPBE-D3(BJ)": 74.2, "ωB97M-V in C-PCM": 61.1}, {"member": "SiH₂(OH)–Ge(GeH₃)₃", "note": "Direct.", "ωB97M-V": 66.0, "PBE0-D3(BJ)": 65.9, "r²SCAN-D4": 59.0, "LC-ωPBE-D3(BJ)": 87.7, "ωB97M-V in C-PCM": 60.9}], "agreement": {"margin": 4.0, "all methods": {"on_each_member's_sign": {"agree": 9, "disagree": 0}, "on_each_pair's_order": {"agree": 27, "disagree": 0, "too_close_to_tell": 9}}, "PBE0-D3(BJ) against ωB97M-V": {"on_each_member's_sign": {"agree": 9, "disagree": 0}, "on_each_pair's_order": {"agree": 30, "disagree": 0, "too_close_to_tell": 6}, "mean_difference": -1.87, "mean_absolute_difference_as_percent_of_the_mean_size": 3.3, "mean_absolute_difference_in_changes_between_members_as_percent_of_their_mean_size": 22.9}, "r²SCAN-D4 against ωB97M-V": {"on_each_member's_sign": {"agree": 9, "disagree": 0}, "on_each_pair's_order": {"agree": 30, "disagree": 0, "too_close_to_tell": 6}, "mean_difference": -5.84, "mean_absolute_difference_as_percent_of_the_mean_size": 7.3, "mean_absolute_difference_in_changes_between_members_as_percent_of_their_mean_size": 26.8}, "LC-ωPBE-D3(BJ) against ωB97M-V": {"on_each_member's_sign": {"agree": 9, "disagree": 0}, "on_each_pair's_order": {"agree": 30, "disagree": 0, "too_close_to_tell": 6}, "mean_difference": 15.7, "mean_absolute_difference_as_percent_of_the_mean_size": 19.8, "mean_absolute_difference_in_changes_between_members_as_percent_of_their_mean_size": 25.2}, "ωB97M-V in C-PCM against ωB97M-V": {"on_each_member's_sign": {"agree": 9, "disagree": 0}, "on_each_pair's_order": {"agree": 30, "disagree": 0, "too_close_to_tell": 6}, "mean_difference": 6.73, "mean_absolute_difference_as_percent_of_the_mean_size": 9.9, "mean_absolute_difference_in_changes_between_members_as_percent_of_their_mean_size": 34.9}, "CCSD(T) against ωB97M-V": {"on_each_member's_sign": {"agree": 3, "disagree": 0}, "on_each_pair's_order": {"agree": 3, "disagree": 0}, "mean_difference": 13.8, "mean_absolute_difference_as_percent_of_the_mean_size": 15.2, "mean_absolute_difference_in_changes_between_members_as_percent_of_their_mean_size": 11.5}}}, {"quantity": "the path's highest free energy above the separate reactants at 25 °C, in kJ/mol", "methods_and_checks": ["Each cluster is a free molecule, whose name gives the bond that breaks after a dash, or as atoms 1 and 2 of its SMILES, and one step's rate isn't a film's etch rate. The functionals' values are def2-TZVPD single points by PySCF 2.15.1, in SMD water unless another continuum is named, on B3LYP-D4's structures, which a learned potential proposed, and with B3LYP-D4's vibrations. Any CCSD(T) is Psi4 1.11's DLPNO, with MP2's correction to the basis limit and ωB97M-V's solvation. The separate reactants are the cluster alone, and the etchant with its waters, each at 1 mol/L but for water, which is pure. Every method's barrier is along the path whose top is the lowest found by ωB97M-V, though it may start from a minimum beside that path, and every method's highest free energy is on that same path, which needn't be the lowest by the other methods. These calculations missed their check against measurements. ωB97M-V's barriers are 13 kJ/mol (17%) off on average for molecules in water, and order 49 of 53 clearly different pairs rightly, but its differences are about as far off as the measured ones are large. Against films' etch rates it's 27 kJ/mol (30%) off for Si, Ge and their compounds, and 44 (54%) too low for metals' oxides. It orders only 24 of 35 clear pairs of films rightly, and wrongly makes nitride faster than silica in dilute HF, and Ge slower than Si in H₂O₂."], "members": [{"member": "SiH₂(OH)–SiH₃", "ωB97M-V": 101.8, "PBE0-D3(BJ)": 101.2, "r²SCAN-D4": 98.8, "LC-ωPBE-D3(BJ)": 117.7, "CCSD(T)": 114.3, "ωB97M-V in C-PCM": 110.2}, {"member": "SiH₂(OH)–SiH₂SiH₃", "ωB97M-V": 91.0, "PBE0-D3(BJ)": 91.4, "r²SCAN-D4": 89.2, "LC-ωPBE-D3(BJ)": 109.4, "CCSD(T)": 105.9, "ωB97M-V in C-PCM": 102.3}, {"member": "SiH₂(OH)–SiH(SiH₃)₂", "ωB97M-V": 81.0, "PBE0-D3(BJ)": 79.3, "r²SCAN-D4": 77.1, "LC-ωPBE-D3(BJ)": 96.9, "CCSD(T)": 95.1, "ωB97M-V in C-PCM": 91.3}, {"member": "SiH₂(OH)–Si(SiH₃)₃", "ωB97M-V": 71.5, "PBE0-D3(BJ)": 74.3, "r²SCAN-D4": 70.6, "LC-ωPBE-D3(BJ)": 86.5, "ωB97M-V in C-PCM": 84.9}, {"member": "SiH₂(OH)–Si(SiH₃)₂GeH₃", "ωB97M-V": 77.0, "PBE0-D3(BJ)": 72.0, "r²SCAN-D4": 67.8, "LC-ωPBE-D3(BJ)": 88.9, "ωB97M-V in C-PCM": 83.0}, {"member": "SiH₂(OH)–Si(SiH₃)(GeH₃)₂", "ωB97M-V": 83.2, "PBE0-D3(BJ)": 76.6, "r²SCAN-D4": 72.3, "LC-ωPBE-D3(BJ)": 94.4, "ωB97M-V in C-PCM": 89.1}, {"member": "SiH₂(OH)–Si(GeH₃)₃", "ωB97M-V": 89.2, "PBE0-D3(BJ)": 83.0, "r²SCAN-D4": 78.8, "LC-ωPBE-D3(BJ)": 101.6, "ωB97M-V in C-PCM": 93.6}, {"member": "SiH₂(OH)–Ge(SiH₃)₃", "ωB97M-V": 55.1, "PBE0-D3(BJ)": 55.3, "r²SCAN-D4": 49.6, "LC-ωPBE-D3(BJ)": 74.2, "ωB97M-V in C-PCM": 61.1}, {"member": "SiH₂(OH)–Ge(GeH₃)₃", "ωB97M-V": 66.0, "PBE0-D3(BJ)": 65.9, "r²SCAN-D4": 59.0, "LC-ωPBE-D3(BJ)": 87.7, "ωB97M-V in C-PCM": 60.9}], "agreement": {"margin": 4.0, "all methods": {"on_each_member's_sign": {"agree": 9, "disagree": 0}, "on_each_pair's_order": {"agree": 27, "disagree": 0, "too_close_to_tell": 9}}, "PBE0-D3(BJ) against ωB97M-V": {"on_each_member's_sign": {"agree": 9, "disagree": 0}, "on_each_pair's_order": {"agree": 30, "disagree": 0, "too_close_to_tell": 6}, "mean_difference": -1.87, "mean_absolute_difference_as_percent_of_the_mean_size": 3.3, "mean_absolute_difference_in_changes_between_members_as_percent_of_their_mean_size": 22.9}, "r²SCAN-D4 against ωB97M-V": {"on_each_member's_sign": {"agree": 9, "disagree": 0}, "on_each_pair's_order": {"agree": 30, "disagree": 0, "too_close_to_tell": 6}, "mean_difference": -5.84, "mean_absolute_difference_as_percent_of_the_mean_size": 7.3, "mean_absolute_difference_in_changes_between_members_as_percent_of_their_mean_size": 26.8}, "LC-ωPBE-D3(BJ) against ωB97M-V": {"on_each_member's_sign": {"agree": 9, "disagree": 0}, "on_each_pair's_order": {"agree": 30, "disagree": 0, "too_close_to_tell": 6}, "mean_difference": 15.7, "mean_absolute_difference_as_percent_of_the_mean_size": 19.8, "mean_absolute_difference_in_changes_between_members_as_percent_of_their_mean_size": 25.2}, "ωB97M-V in C-PCM against ωB97M-V": {"on_each_member's_sign": {"agree": 9, "disagree": 0}, "on_each_pair's_order": {"agree": 30, "disagree": 0, "too_close_to_tell": 6}, "mean_difference": 6.73, "mean_absolute_difference_as_percent_of_the_mean_size": 9.9, "mean_absolute_difference_in_changes_between_members_as_percent_of_their_mean_size": 34.9}, "CCSD(T) against ωB97M-V": {"on_each_member's_sign": {"agree": 3, "disagree": 0}, "on_each_pair's_order": {"agree": 3, "disagree": 0}, "mean_difference": 13.8, "mean_absolute_difference_as_percent_of_the_mean_size": 15.2, "mean_absolute_difference_in_changes_between_members_as_percent_of_their_mean_size": 11.5}}}, {"quantity": "the free energy of the whole reaction with the neutral reagent, between separate molecules with no explicit water at 25 °C, in kJ/mol", "methods_and_checks": ["Each cluster is a free molecule, whose name gives the bond that breaks after a dash, or as atoms 1 and 2 of its SMILES, and one step's rate isn't a film's etch rate. The functionals' values are def2-TZVPD single points by PySCF 2.15.1, in SMD water unless another continuum is named, on B3LYP-D4's structures, which a learned potential proposed, and with B3LYP-D4's vibrations. Any CCSD(T) is Psi4 1.11's DLPNO, with MP2's correction to the basis limit and ωB97M-V's solvation. The separate reactants are the cluster alone, and the etchant with its waters, each at 1 mol/L but for water, which is pure.", "Against eight measured equilibria, ωB97M-V's net reactions are 28 kJ/mol (109%) too favourable for the four in which HF replaces a borate's OH, and 6 (47%) off on average for the rest."], "members": [{"member": "SiH₂(OH)–SiH₃", "ωB97M-V": -119.4, "PBE0-D3(BJ)": -98.7, "r²SCAN-D4": -112.8, "LC-ωPBE-D3(BJ)": -105.2, "CCSD(T)": -114.3, "ωB97M-V in C-PCM": -123.4}, {"member": "SiH₂(OH)–SiH₂SiH₃", "ωB97M-V": -115.2, "PBE0-D3(BJ)": -93.4, "r²SCAN-D4": -107.4, "LC-ωPBE-D3(BJ)": -100.3, "CCSD(T)": -110.0, "ωB97M-V in C-PCM": -119.5}, {"member": "SiH₂(OH)–SiH(SiH₃)₂", "ωB97M-V": -109.7, "PBE0-D3(BJ)": -87.8, "r²SCAN-D4": -101.9, "LC-ωPBE-D3(BJ)": -94.2, "CCSD(T)": -104.7, "ωB97M-V in C-PCM": -113.9}, {"member": "SiH₂(OH)–Si(SiH₃)₃", "ωB97M-V": -104.3, "PBE0-D3(BJ)": -83.3, "r²SCAN-D4": -97.7, "LC-ωPBE-D3(BJ)": -88.7, "CCSD(T)": -99.4, "ωB97M-V in C-PCM": -108.3}, {"member": "SiH₂(OH)–Si(SiH₃)₂GeH₃", "ωB97M-V": -103.5, "PBE0-D3(BJ)": -81.2, "r²SCAN-D4": -95.7, "LC-ωPBE-D3(BJ)": -87.3, "CCSD(T)": -98.4, "ωB97M-V in C-PCM": -108.3}, {"member": "SiH₂(OH)–Si(SiH₃)(GeH₃)₂", "ωB97M-V": -103.5, "PBE0-D3(BJ)": -81.3, "r²SCAN-D4": -95.9, "LC-ωPBE-D3(BJ)": -87.3, "CCSD(T)": -98.4, "ωB97M-V in C-PCM": -108.6}, {"member": "SiH₂(OH)–Si(GeH₃)₃", "ωB97M-V": -103.3, "PBE0-D3(BJ)": -81.1, "r²SCAN-D4": -95.8, "LC-ωPBE-D3(BJ)": -87.2, "CCSD(T)": -98.3, "ωB97M-V in C-PCM": -108.3}, {"member": "SiH₂(OH)–Ge(SiH₃)₃", "ωB97M-V": -89.8, "PBE0-D3(BJ)": -71.8, "r²SCAN-D4": -85.0, "LC-ωPBE-D3(BJ)": -78.0, "CCSD(T)": -85.2, "ωB97M-V in C-PCM": -93.9}, {"member": "SiH₂(OH)–Ge(GeH₃)₃", "ωB97M-V": -88.9, "PBE0-D3(BJ)": -70.8, "r²SCAN-D4": -84.4, "LC-ωPBE-D3(BJ)": -77.0, "CCSD(T)": -84.1, "ωB97M-V in C-PCM": -93.9}], "agreement": {"margin": 4.0, "all methods": {"on_each_member's_sign": {"agree": 9, "disagree": 0}, "on_each_pair's_order": {"agree": 28, "disagree": 0, "too_close_to_tell": 8}}, "PBE0-D3(BJ) against ωB97M-V": {"on_each_member's_sign": {"agree": 9, "disagree": 0}, "on_each_pair's_order": {"agree": 29, "disagree": 0, "too_close_to_tell": 7}, "mean_difference": 20.9, "mean_absolute_difference_as_percent_of_the_mean_size": 20.1, "mean_absolute_difference_in_changes_between_members_as_percent_of_their_mean_size": 15.8}, "r²SCAN-D4 against ωB97M-V": {"on_each_member's_sign": {"agree": 9, "disagree": 0}, "on_each_pair's_order": {"agree": 29, "disagree": 0, "too_close_to_tell": 7}, "mean_difference": 6.78, "mean_absolute_difference_as_percent_of_the_mean_size": 6.5, "mean_absolute_difference_in_changes_between_members_as_percent_of_their_mean_size": 12.1}, "LC-ωPBE-D3(BJ) against ωB97M-V": {"on_each_member's_sign": {"agree": 9, "disagree": 0}, "on_each_pair's_order": {"agree": 29, "disagree": 0, "too_close_to_tell": 7}, "mean_difference": 14.7, "mean_absolute_difference_as_percent_of_the_mean_size": 14.1, "mean_absolute_difference_in_changes_between_members_as_percent_of_their_mean_size": 16.5}, "CCSD(T) against ωB97M-V": {"on_each_member's_sign": {"agree": 9, "disagree": 0}, "on_each_pair's_order": {"agree": 29, "disagree": 0, "too_close_to_tell": 7}, "mean_difference": 4.98, "mean_absolute_difference_as_percent_of_the_mean_size": 4.8, "mean_absolute_difference_in_changes_between_members_as_percent_of_their_mean_size": 1.8}, "ωB97M-V in C-PCM against ωB97M-V": {"on_each_member's_sign": {"agree": 9, "disagree": 0}, "on_each_pair's_order": {"agree": 28, "disagree": 0, "too_close_to_tell": 8}, "mean_difference": -4.5, "mean_absolute_difference_as_percent_of_the_mean_size": 4.3, "mean_absolute_difference_in_changes_between_members_as_percent_of_their_mean_size": 4.6}}}]}